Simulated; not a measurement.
{"material": "amorphous Sc₀.₆Al₀.₄O₁.₅ on 4H-SiC", "family": "amorphous insulators on GaN and silicon carbide", "design": {"channel": "4H-SiC", "host": "Sc", "guest": "Al", "share": 0.4, "nitrogen": 0}, "what": "one cell of amorphous Sc₀.₆Al₀.₄O₁.₅", "formula": "Al18Sc28O69", "method": "Quenched from the melt with the learned potential PET-MAD, which also gave the vibrations, and relaxed with its cell in r²SCAN (our DFT code). The gap with vibrations is from one snapshot, so its difference from the gap at rest is noisy. A gap is at Γ. It passes over one filled level for every 20 anions, and up to as many empty ones that are spread over fewer than ten atoms. Our DFT code is version 0.2.0, and VASP is version 6.6.1, in our patched build r10. PET-MAD gives forces in two ways, as the gradient of its energy and by a quicker direct prediction, which needn't agree with it. This cell was quenched with the gradient, and the glasses in the method's own check against measurements with the direct forces. The optical permittivity is from r²SCAN in VASP.", "check_against_measurements": {"summary": "Barriers for holes were compared with 18 photoemission values from three groups, mostly of simple oxides on GaN. A change of insulator within one group's values was 0.63 eV off, against 1.03 eV for predicting no change, but among the metal oxides alone it was hardly better than predicting no change. Barriers for electrons failed the same check (1.6 eV off, no better than no change), and oxynitrides, the interface's own dipole and the other properties are unchecked.", "properties": {"barrier for holes": {"bar": "missed, with an error in a change of 0.63 eV, where 0.5 was allowed and predicting no change gives 1.03", "least_change_taken_as_resolved": "0.65 eV"}}, "failed": {"barrier for electrons": "an error in a change of 1.63 eV, against a bar of 0.50 and 1.60 for predicting no change"}}, "known_limit": "Against 12 measured cases on GaN and SiC, ten of this method's conduction edges were within about 0.8 eV, as often high as low. MgO's was about 3 eV too low, and that of an oxide of Al and Ti 1.5 eV too high. So a change in the barrier for electrons between insulators was no better than predicting none.", "caveats": ["By our own rule, a cell is partly crystallised if its cations' strongest Bragg peak is over half a perfect crystal's. Glassy ones have 0.15 to 0.4 of it, and some lie between.", "The hybrid's gaps of these glasses can miss those of real films by about 2 eV either way. Silica's is 9.9 eV against a measured 8.9 (Afanas'ev and Stesmans, 2000), and MgO's barriers on GaN are 2.3 eV for holes and 0.1 for electrons, against a measured 1.2 and 2.8 (Supardan and colleagues, 2019)."], "quench_ps": 14.1, "partly_crystallised": false, "density_g_cm3": 3.54, "optical_permittivity_zz": 3.699, "gap_ev": {"r2scan": 4.455, "hse06": 5.714, "dielectric_dependent_pbe0": 6.682, "dielectric_dependent_pbe0_with_vibrations": 6.502}, "cations": {"Al": {"anions_around": 4.667, "median_bond_angstrom": 1.823}, "Sc": {"anions_around": 6.286, "median_bond_angstrom": 2.15}}, "largest_force_left_ev_angstrom": 0.021, "structure_from_learned_potential": {"lattice_angstrom": [[11.027, 0.0, 0.0], [0.0, 11.027, 0.0], [0.0, 0.0, 11.027]], "sites_fractional": [["O", 0.7193, 0.7606, 0.9969], ["O", 0.9286, 0.8202, 0.7808], ["O", 0.698, 0.0136, 0.729], ["O", 0.7255, 0.3802, 0.9442], ["Sc", 0.2745, 0.983, 0.6996], ["Sc", 0.8078, 0.0995, 0.6066], ["Al", 0.5628, 0.0409, 0.8347], ["Sc", 0.5011, 0.7569, 0.7243], ["O", 0.6848, 0.2372, 0.3187], ["Sc", 0.0465, 0.2012, 0.7951], ["O", 0.1461, 0.6685, 0.9319], ["Sc", 0.2666, 0.7959, 0.4542], ["Sc", 0.4089, 0.4988, 0.5568], ["O", 0.5615, 0.8714, 0.8425], ["Al", 0.6328, 0.0878, 0.3522], ["Sc", 0.5226, 0.3668, 0.8986], ["Al", 0.2218, 0.6786, 0.7924], ["O", 0.8199, 0.505, 0.7269], ["O", 0.9994, 0.4717, 0.5362], ["Al", 0.2694, 0.3875, 0.7559], ["O", 0.7325, 0.5331, 0.5067], ["Al", 0.8025, 0.8667, 0.369], ["O", 0.1799, 0.1739, 0.4236], ["Al", 0.646, 0.1266, 0.0987], ["O", 0.1685, 0.2656, 0.1031], ["O", 0.9088, 0.6332, 0.3553], ["Al", 0.2697, 0.5176, 0.3353], ["Sc", 0.0755, 0.8854, 0.8871], ["O", 0.0243, 0.1039, 0.247], ["O", 0.0454, 0.3769, 0.8876], ["O", 0.3244, 0.3773, 0.2623], ["O", 0.5973, 0.0222, 0.2127], ["O", 0.3731, 0.6266, 0.4072], ["Al", 0.0429, 0.5393, 0.9129], ["O", 0.1857, 0.8126, 0.2762], ["O", 0.9249, 0.8881, 0.0042], ["O", 0.3289, 0.3888, 0.9073], ["O", 0.4024, 0.3596, 0.6768], ["O", 0.9554, 0.999, 0.5924], ["Sc", 0.1775, 0.6857, 0.114], ["Sc", 0.9769, 0.5009, 0.223], ["Sc", 0.7588, 0.3361, 0.7674], ["O", 0.057, 0.5939, 0.7427], ["Sc", 0.9339, 0.0454, 0.0947], ["O", 0.5655, 0.7054, 0.2304], ["O", 0.2665, 0.55, 0.6982], ["O", 0.5561, 0.2062, 0.8061], ["O", 0.0616, 0.34, 0.3072], ["Sc", 0.4904, 0.3045, 0.2869], ["O", 0.9962, 0.1556, 0.9722], ["Sc", 0.3332, 0.0645, 0.4324], ["Al", 0.3759, 0.8701, 0.9357], ["Sc", 0.0871, 0.3167, 0.4957], ["O", 0.693, 0.7625, 0.4215], ["O", 0.7028, 0.6973, 0.7633], ["O", 0.7982, 0.1481, 0.1425], ["O", 0.9642, 0.8641, 0.3932], ["O", 0.8177, 0.4224, 0.3151], ["Sc", 0.7225, 0.3917, 0.1278], ["Al", 0.4984, 0.5798, 0.1556], ["O", 0.0003, 0.7094, 0.1594], ["Sc", 0.501, 0.2277, 0.6129], ["O", 0.7906, 0.5768, 0.1301], ["Sc", 0.7515, 0.8729, 0.8456], ["O", 0.2901, 0.0962, 0.2427], ["O", 0.3896, 0.0048, 0.8449], ["O", 0.4059, 0.8267, 0.5855], ["O", 0.8823, 0.211, 0.7342], ["Sc", 0.5145, 0.7547, 0.428], ["O", 0.3999, 0.8937, 0.3568], ["O", 0.1882, 0.9502, 0.5131], ["O", 0.891, 0.6992, 0.5973], ["Sc", 0.6961, 0.364, 0.4502], ["Al", 0.8873, 0.5751, 0.5024], ["O", 0.1281, 0.0368, 0.7959], ["O", 0.9309, 0.2023, 0.4651], ["Al", 0.164, 0.2071, 0.2563], ["O", 0.512, 0.3762, 0.4658], ["O", 0.1707, 0.8179, 0.7309], ["O", 0.6011, 0.4707, 0.7695], ["O", 0.747, 0.0086, 0.4276], ["Sc", 0.8906, 0.2461, 0.2867], ["Al", 0.0426, 0.7309, 0.3251], ["Sc", 0.7105, 0.5771, 0.9235], ["Al", 0.6771, 0.5697, 0.6601], ["Al", 0.8983, 0.6546, 0.7548], ["Al", 0.0293, 0.3028, 0.0296], ["O", 0.4427, 0.8644, 0.0793], ["O", 0.3664, 0.7336, 0.8446], ["O", 0.9114, 0.3534, 0.1217], ["Sc", 0.0177, 0.8323, 0.6096], ["Al", 0.863, 0.7452, 0.0805], ["O", 0.1354, 0.5879, 0.2882], ["O", 0.4971, 0.1465, 0.4134], ["Sc", 0.6177, 0.8585, 0.1191], ["O", 0.5624, 0.2657, 0.1012], ["O", 0.154, 0.3044, 0.6824], ["O", 0.538, 0.6282, 0.5919], ["O", 0.6912, 0.2584, 0.5966], ["O", 0.3705, 0.104, 0.6083], ["Al", 0.1281, 0.5544, 0.5912], ["Sc", 0.2667, 0.4136, 0.0784], ["O", 0.7898, 0.8332, 0.2104], ["O", 0.2299, 0.4599, 0.4865], ["O", 0.6491, 0.0265, 0.9767], ["Sc", 0.0367, 0.0422, 0.4348], ["O", 0.223, 0.874, 0.0179], ["O", 0.1029, 0.4997, 0.0696], ["Sc", 0.3085, 0.9268, 0.1902], ["Sc", 0.7238, 0.6127, 0.2993], ["O", 0.12, 0.697, 0.5069], ["O", 0.5833, 0.4703, 0.2493], ["O", 0.5521, 0.5288, 0.0139], ["O", 0.3371, 0.5813, 0.1503], ["O", 0.9007, 0.6188, 0.9224]]}, "structure_after_r2scan": {"lattice_angstrom": [[11.036, 0.0, -0.1], [0.0, 10.993, 0.105], [-0.1, 0.105, 11.015]], "sites_fractional": [["O", 0.7173, 0.7634, 0.9978], ["O", 0.9328, 0.8139, 0.777], ["O", 0.7166, 0.0244, 0.7417], ["O", 0.7249, 0.3796, 0.9462], ["Sc", 0.2738, 0.9838, 0.7011], ["Sc", 0.8159, 0.1027, 0.6093], ["Al", 0.5666, 0.0364, 0.8349], ["Sc", 0.4955, 0.7498, 0.7268], ["O", 0.6814, 0.2387, 0.3192], ["Sc", 0.0525, 0.2043, 0.8012], ["O", 0.1418, 0.6715, 0.9313], ["Sc", 0.2689, 0.7946, 0.4561], ["Sc", 0.412, 0.4992, 0.5546], ["O", 0.5761, 0.8719, 0.8164], ["Al", 0.6313, 0.0883, 0.3546], ["Sc", 0.5232, 0.3661, 0.8969], ["Al", 0.218, 0.6781, 0.7922], ["O", 0.8255, 0.4964, 0.7085], ["O", 0.0031, 0.4717, 0.5317], ["Al", 0.2745, 0.3913, 0.7564], ["O", 0.7289, 0.5349, 0.499], ["Al", 0.8045, 0.8724, 0.3659], ["O", 0.1793, 0.1733, 0.4244], ["Al", 0.635, 0.127, 0.0993], ["O", 0.1645, 0.2656, 0.1047], ["O", 0.9082, 0.6326, 0.3541], ["Al", 0.2715, 0.5191, 0.3325], ["Sc", 0.0721, 0.8858, 0.8859], ["O", 0.0173, 0.1041, 0.2465], ["O", 0.0457, 0.3749, 0.8933], ["O", 0.3221, 0.3765, 0.2641], ["O", 0.59, 0.024, 0.2166], ["O", 0.3751, 0.6278, 0.4054], ["Al", 0.0434, 0.5374, 0.9145], ["O", 0.1864, 0.8132, 0.2776], ["O", 0.919, 0.8902, 0.995], ["O", 0.3296, 0.3909, 0.9091], ["O", 0.4068, 0.3617, 0.6809], ["O", 0.9611, 0.9978, 0.5935], ["Sc", 0.1739, 0.6873, 0.1148], ["Sc", 0.9753, 0.5018, 0.2229], ["Sc", 0.7636, 0.3353, 0.769], ["O", 0.0612, 0.5918, 0.7403], ["Sc", 0.9172, 0.041, 0.0987], ["O", 0.568, 0.704, 0.2262], ["O", 0.2716, 0.5543, 0.6967], ["O", 0.5549, 0.2021, 0.8075], ["O", 0.0603, 0.3393, 0.3079], ["Sc", 0.4885, 0.305, 0.2889], ["O", 0.989, 0.1501, 0.9765], ["Sc", 0.3335, 0.0638, 0.4339], ["Al", 0.3612, 0.8679, 0.9414], ["Sc", 0.0885, 0.3158, 0.4966], ["O", 0.6951, 0.7661, 0.4109], ["O", 0.715, 0.6888, 0.7648], ["O", 0.7877, 0.157, 0.1384], ["O", 0.9655, 0.8637, 0.3943], ["O", 0.8171, 0.4209, 0.315], ["Sc", 0.7198, 0.3838, 0.1285], ["Al", 0.4975, 0.5799, 0.1525], ["O", 0.9982, 0.7166, 0.1601], ["Sc", 0.5025, 0.2277, 0.6164], ["O", 0.7915, 0.5818, 0.1314], ["Sc", 0.7613, 0.868, 0.8393], ["O", 0.2851, 0.095, 0.2453], ["O", 0.3928, 0.9957, 0.8466], ["O", 0.4036, 0.8232, 0.5868], ["O", 0.8932, 0.2181, 0.7298], ["Sc", 0.5173, 0.7552, 0.4272], ["O", 0.402, 0.8936, 0.3588], ["O", 0.1912, 0.9496, 0.5122], ["O", 0.8898, 0.6973, 0.5933], ["Sc", 0.6973, 0.362, 0.4519], ["Al", 0.8861, 0.572, 0.5024], ["O", 0.1322, 0.039, 0.8003], ["O", 0.9321, 0.2029, 0.4664], ["Al", 0.1601, 0.2062, 0.2574], ["O", 0.5129, 0.3758, 0.4672], ["O", 0.1706, 0.8203, 0.7301], ["O", 0.606, 0.4697, 0.7678], ["O", 0.7503, 0.0116, 0.4284], ["Sc", 0.8893, 0.246, 0.2888], ["Al", 0.0438, 0.7299, 0.3281], ["Sc", 0.7117, 0.5799, 0.9313], ["Al", 0.6803, 0.5679, 0.6575], ["Al", 0.8966, 0.6478, 0.7509], ["Al", 0.0229, 0.2962, 0.0324], ["O", 0.4392, 0.8631, 0.0794], ["O", 0.3624, 0.7342, 0.8504], ["O", 0.9103, 0.3547, 0.1222], ["Sc", 0.0178, 0.8277, 0.6069], ["Al", 0.8593, 0.756, 0.0862], ["O", 0.1345, 0.5884, 0.288], ["O", 0.4975, 0.1459, 0.4162], ["Sc", 0.6149, 0.8634, 0.1178], ["O", 0.5547, 0.2677, 0.0988], ["O", 0.1577, 0.3089, 0.6856], ["O", 0.5415, 0.6306, 0.5903], ["O", 0.6927, 0.257, 0.6002], ["O", 0.3719, 0.104, 0.6099], ["Al", 0.1313, 0.5524, 0.5891], ["Sc", 0.2638, 0.4136, 0.0785], ["O", 0.7966, 0.861, 0.2028], ["O", 0.2332, 0.4604, 0.4859], ["O", 0.6369, 0.0204, 0.9845], ["Sc", 0.038, 0.0412, 0.4357], ["O", 0.2165, 0.8737, 0.0212], ["O", 0.1028, 0.5042, 0.0724], ["Sc", 0.3085, 0.9269, 0.1935], ["Sc", 0.7219, 0.6066, 0.2999], ["O", 0.1201, 0.6962, 0.5038], ["O", 0.5824, 0.4681, 0.2477], ["O", 0.5503, 0.5292, 0.0122], ["O", 0.336, 0.5811, 0.1523], ["O", 0.8989, 0.6071, 0.915]]}, "run_times": ["r²SCAN and HSE06 on the channel's crystal in our DFT code (8 atoms): 8 s on 16 vCPUs (Intel Xeon).", "melt and quench of the insulator on the channel with PET-MAD, 10 runs (285 atoms): 1,227 to 1,672 s each on 16 vCPUs (AMD EPYC).", "r²SCAN relaxation of the stack in our DFT code, 10 runs (381 atoms): 193 to 464 s each on 16 vCPUs (AMD EPYC, Intel Xeon).", "melt, quench and vibrations of the glass with PET-MAD, on its energy's gradient, 6 runs (115 atoms): 2,485 to 3,586 s each on 4 vCPUs (AMD EPYC, Intel Xeon).", "r²SCAN relaxation of the glass in our DFT code, 6 runs (115 atoms): 96 to 172 s each on 16 vCPUs (AMD EPYC, Intel Xeon).", "levels of the glass in our DFT code, once with HSE06 and twice with dielectric-dependent PBE0, 6 runs (115 atoms): 283 to 730 s each on 16 vCPUs (AMD EPYC, Intel Xeon)."]}